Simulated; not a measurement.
{"formula": "Li3US4", "space_group": "P2/c", "property": "magnetic ground state among collinear orders", "method": {"name": "r²SCAN", "program": "dft", "known_error": "On compounds of Ce, Yb and the actinides in our tests, it told rightly whether a magnet has a net moment or is an antiferromagnet in 29 of 41, and gave moments to 30 of 43 that have no magnetic order. Its competing phases and elements may have used any of our builds. Put on one zero, their energies agreed within 0.13 meV per atom in nine of ten, but about one magnetic run in fifty ended in another state."}, "notes": ["The moments are spins alone, and a site's is that within a sphere whose radius is about 0.4 of its atom's shortest bond.", "A label such as S1 counts that element's sites, in the structure's order.", "The values with spin–orbit coupling rest on a further run, with no atom moved and the spins started along c. All the others leave it out. A small change in an actinide's spin doesn't show that the coupling matters little.", "A partly filled 5f shell has several states in r²SCAN, and a calculation can end in one that is up to 0.1 eV per atom above the lowest, with another gap and another ranking of the magnetic orders.", "The moments on uranium are the spins alone, without the orbital moment, which opposes the spin and is usually as large or larger. The real moments on uranium, and their order, may be quite different, or they may vanish.", "r²SCAN puts the filled 5f levels of uranium too high and the empty ones too low, so the real gap may be much wider than r²SCAN's.", "With spin–orbit coupling a gap in r²SCAN is usually too narrow, so it needn't be nearer the real one than the gap without."], "caution": "Some of these results are doubtful; see the notes after them.", "structure": {"cell": {"a": 6.484, "b": 7.569, "c": 6.649, "beta": 110.38}, "sites": [["Li", "2e", 0, 0.1029, 0.25], ["Li", "2e", 0, 0.6433, 0.25], ["Li", "2f", 0.5, 0.884, 0.25], ["U", "2f", 0.5, 0.356, 0.25], ["S", "4g", 0.2472, 0.1267, 0.0106], ["S", "4g", 0.261, 0.3866, 0.4995]], "relaxed_in": "r²SCAN", "starting_structure": "a guess, made by putting other elements into another crystal's structure, and relaxing or resizing it with learned potentials"}, "values": {"magnetic_order": "antiferromagnetic", "kind_of_order_is_decided_in_this_method": true, "net_moment_μB_per_formula_unit": 0.0, "site_moments_μB": {"U": [1.17, -1.17], "S1": [0.05, -0.05]}, "with_spin_orbit": {"sizes_of_spin_moments_μB": {"U": 1.07}}, "without_it_on_the_same_k_points": {"sizes_of_spin_moments_μB": {"U": 1.17}}, "list_of_orders": [{"order": "the ground state's order (spins opposed in all of the U–U pairs at 3.98 Å, none at 6.33 Å and all at 6.48 Å)", "energy_meV_per_magnetic_atom": -7.3}, {"order": "spins opposed in all of the U–U pairs at 3.98 Å, none at 6.33 Å and none at 6.48 Å", "energy_meV_per_magnetic_atom": -6.5}, {"order": "spins opposed in all of the U–U pairs at 3.98 Å, all at 6.33 Å and all at 6.48 Å", "energy_meV_per_magnetic_atom": -6.3}, {"order": "spins opposed in all of the U–U pairs at 3.98 Å, all at 6.33 Å and none at 6.48 Å", "energy_meV_per_magnetic_atom": -6.2}, {"order": "parallel spins", "energy_meV_per_magnetic_atom": 0}]}, "ground_state": {"method": "r²SCAN", "program": "dft", "energy_above_hull_meV_per_atom": 0}, "notes_on_the_results": {"notes": ["By their coarse meshes of k-points, the list's energies can be several meV off.", "Spins are opposed in all of the U–U pairs at 3.98 Å. The spins form (110) layers 1.4 to 3.4 Å apart, two up and two down.", "This is the lowest state found from 11 collinear starts. The list's distances and energies, per U, are from rougher runs with fewer k-points, on the structure relaxed from parallel spins. With the full k-points, and relaxed only where that promised a gain, this state lies 7.4 meV per U below parallel spins. Relaxing this order promised next to no gain, so its structure is the one to which the parallel start relaxed. The list leaves out further states, from −4.1 up."]}}